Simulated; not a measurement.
{"formula": "NaCa2VF8", "space_group": "Cmmm", "property": "effective masses", "method": {"name": "r²SCAN+U without spin–orbit coupling or phonons, as the bare bands' conductivity masses, averaged over each edge's carriers at 300 K", "program": "The DFT code and BoltzTraP2 26.3.1"}, "notes": ["A carrier's mass is the harmonic mean over directions.", "The distance to the next band is the least at one k-point, among the states within 0.1 eV of the edge.", "A density-of-states mass is that of one band with both spins which would hold as many carriers.", "The moments are held in their order, which a real crystal may have lost at 300 K. Another order, even of nearly the same energy, can halve or double a heavy mass.", "Values are capped at 50 mₑ. A heavier mass is only rough, and the interpolation's noise can make it far too light.", "These masses can depend strongly on the U, and with the same U two codes differed by a quarter in one of our tests. Real carriers in such a crystal may hop as small polarons, which are left out.", "Coordinates of k are in the reciprocal axes of the conventional cell.", "The remaining notes are on the crystal's structure and ground state.", "In our tests on five chlorides and bromides, the gap in r²SCAN with a U was up to 1.5 eV too narrow. We have tested no fluoride, whose gap may be several eV too narrow.", "r²SCAN+U can choose the wrong magnetic order, or give one to a crystal that really has none."], "caution": "Some of these results are doubtful; see the notes after them.", "structure": {"cell": {"a": 7.02, "b": 7.121, "c": 6.932}, "sites": [["Na", "2a", 0, 0, 0], ["Ca", "4l", 0, 0.5, 0.2503], ["V", "2d", 0, 0, 0.5], ["F", "4g", 0.3069, 0, 0], ["F", "4h", 0.2864, 0, 0.5], ["F", "8n", 0, 0.1841, 0.2964]], "relaxed_in": "r²SCAN+U (U = 1 eV on V)", "starting_structure": "a calculated one from the Alexandria database"}, "values": {"electron_mass_mₑ": "over 50", "electron_masses_by_direction_mₑ": {"along b": "over 50", "along c": "over 50", "along a": "over 50"}, "electron_density_of_states_mass_mₑ": 23, "effective_density_of_conduction_states_at_300_K_per_cm3": 2.7e+21, "conduction_bottom_at": "Γ", "distance_to_the_next_conduction_band_of_its_spin_eV": 1.75, "distance_to_the_conduction_bottom_of_the_other_spin_eV": 1.25, "hole_mass_mₑ": 47, "hole_masses_by_direction_mₑ": {"along b": 29, "along a": 36, "along c": "over 50"}, "hole_density_of_states_mass_mₑ": 16, "effective_density_of_valence_states_at_300_K_per_cm3": 1.6e+21, "valence_top_at": "zone-boundary point k = (0, 0, 0.5)", "distance_to_the_next_valence_band_of_its_spin_eV": 0.0, "distance_to_the_valence_top_of_the_other_spin_eV": "over 3"}, "ground_state": {"method": "r²SCAN+U", "program": "dft", "energy_above_hull_meV_per_atom": 51, "magnetic_order": "ferromagnetic", "kind_of_order_is_decided_in_this_method": false}, "notes_on_the_results": {"notes": ["Electrons, whose edge lies at Γ: 100 mₑ along b, 110 along c and 5400 along a, with a harmonic mean of 160. Their density-of-states mass, that of one band with both spins which would hold as many carriers as all their valleys do, is 22.5 mₑ. At the edge's own wavevector, the next band of its spin lies 2.03 eV higher. Among the states within 0.1 eV of the edge, that vertical distance falls to about 1.75 eV. The other spin's edge lies about 1.25 eV higher.", "The valence band comes within 0.02 eV of its top at Γ too.", "Holes, whose edge lies at the zone-boundary point k = (0, 0, 0.5): 28.9 mₑ along b, 35.6 along a and 1400 along c, with a harmonic mean of 47.3. Their band comes within 0.02 eV of that edge at Γ, where the gap counts as direct. Their density-of-states mass, that of one band with both spins which would hold as many carriers as all their valleys do, is 15.9 mₑ. At the edge's own wavevector, the next band of its spin lies 0.12 eV lower. Among the states within 0.1 eV of the edge, that vertical distance falls to zero. The other spin's edge lies about 3.15 eV lower.", "The gap of these bands, 1.86 eV, is well under HSE06's, 3.63, but HSE06 can overstate the gaps of such compounds, so either may be the nearer.", "The remaining notes are on the crystal's structure and ground state.", "The magnetic order is undecided, since the lowest states are too close to rank with confidence."], "on_the_method": {"known_error": "We have no test on magnets or on bands as narrow as its electrons' and holes', whose masses depend strongly on the functional and the U, and whose real carriers often hop as small polarons."}}, "run_times": {"this_property": ["r²SCAN+U single point with band energies, 4 runs (12 atoms, 256 k-points, spin-polarised): from 11 s (bands at 62 k-points) to 31 s (bands at 320 k-points) on 16 vCPUs (Intel Xeon), summing to 75 s.", "BoltzTraP2, band interpolation and Boltzmann transport (12 atoms, 3 bands, 62 irreducible k-points): 3 s on 4 vCPUs (Intel Xeon).", "Together these used 20 vCPU-minutes."]}}